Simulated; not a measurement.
{"formula": "SrMg2GaGe", "space_group": "I4mm", "property": "relaxed structure and formation energy", "method": {"name": "r²SCAN", "program": "dft", "known_error": "On alloys and other crystals with few anions or none in our tests, it missed measured formation enthalpies by 0.05 eV per atom and volumes by 1.5% on average. Its competing phases and elements may have used one too. Put on one zero, their energies agreed within 0.13 meV per atom in nine of ten, but about one magnetic run in fifty ended in another state."}, "notes": ["A learned potential took the relaxation's first steps, and DFT finished it. No distortion of lower symmetry was looked for, except any that an order of spins or orbitals brings, so the crystal may be unstable against one.", "The hull is built from a list of measured and predicted phases of these elements, in the same method. Most of those were relaxed by a learned potential and then loosely by DFT, which in a few left the potential's cell as it was.", "The states at the Fermi level are averaged over about 0.1 eV.", "The formation energy is relative to fcc Sr (ferromagnetic in r²SCAN, unlike the real metal; the moments lower that metal by about 8 meV per Sr atom), hcp Mg, α-Ga and diamond Ge.", "Our list of phases has no other structure of this formula, so none was compared."], "structure": {"cell": {"a": 4.494, "c": 11.655}, "sites": [["Sr", "2a", 0, 0, 0], ["Mg", "4b", 0, 0.5, 0.2467], ["Ga", "2a", 0, 0, 0.3888], ["Ge", "2a", 0, 0, 0.6056]], "relaxed_in": "r²SCAN", "before_relaxation": {"source": "a calculated one from the Open Quantum Materials Database", "space_group": "I4mm", "cell": {"a": 4.503, "c": 11.772}, "sites": [["Sr", "2a", 0, 0, 0], ["Mg", "4b", 0, 0.5, 0.2474], ["Ga", "2a", 0, 0, 0.3898], ["Ge", "2a", 0, 0, 0.6077]]}}, "values": {"formation_energy_eV_per_atom": -0.486, "energy_above_hull_meV_per_atom": 0, "cohesive_energy_eV_per_atom": 2.87, "band_gap_eV": 0.0, "states_at_fermi_level_per_eV_per_atom": 0.26, "unenhanced_sommerfeld_coefficient_mJ_per_K2_per_mol_of_atoms": 0.6, "density_g_per_cm3": 3.93, "volume_Å3_per_atom": 23.54, "magnetic_order": "none", "dimensions_of_bonding": 3, "is_polar": true, "nearest_neighbours_Å": {"Ga–Ge": 2.53, "Mg–Ge": 2.78, "Sr–Ge": 3.41}, "neighbours": {"Sr": "4 Ge at 3.41 Å, 4 Ga at 3.43 Å and 8 Mg (4 at 3.65 and 4 at 3.71 Å)", "Mg": "2 Ge at 2.78 Å, 2 Ga at 2.79 Å, 4 Mg at 3.18 Å and 4 Sr (2 at 3.65 and 2 at 3.71 Å)", "Ga": "1 Ge at 2.53 Å, 4 Mg at 2.79 Å and 4 Sr at 3.43 Å", "Ge": "1 Ga at 2.53 Å, 4 Mg at 2.78 Å and 4 Sr at 3.41 Å"}, "lowest_mixture_of_other_formulas": [{"formula": "Mg2Ge", "space_group": "Fm-3m", "share_of_atoms": 0.3, "formation_energy_eV_per_atom": -0.351, "structure_is_from": "the Materials Project"}, {"formula": "SrMgGe", "space_group": "P4/nmm", "share_of_atoms": 0.3, "formation_energy_eV_per_atom": -0.64, "structure_is_by_analogy": true}, {"formula": "SrMg2Ga2", "space_group": "I4/mmm", "share_of_atoms": 0.25, "formation_energy_eV_per_atom": -0.39, "structure_is_from": "OQMD"}, {"formula": "SrGa2", "space_group": "P6/mmm", "share_of_atoms": 0.15, "formation_energy_eV_per_atom": -0.602, "structure_is_from": "the Materials Project"}], "energy_above_that_mixture_meV_per_atom": -1}, "notes_on_the_results": {"notes": ["No moments survive from a start with parallel spins."]}, "run_times": {"relaxation_and_ground_state": ["The learned potential PET-MAD, first guess at the structure, which DFT may not use (5 atoms): 12 s on 4 vCPUs (AMD EPYC).", "r²SCAN single point, 4 runs (5 atoms): from 7 s (256 k-points, light settings) to 18 s (864 k-points) on 4 vCPUs (AMD EPYC), summing to 45 s.", "r²SCAN relaxation (5 atoms, 400 k-points, 5 steps): 16 s on 4 vCPUs (AMD EPYC).", "r²SCAN relaxation (5 atoms, 864 k-points, 3 steps): 11 s on 16 vCPUs (AMD EPYC).", "r²SCAN single point with band energies (5 atoms, 400 k-points, bands at 172 k-points): 27 s on 4 vCPUs (AMD EPYC).", "Together these used 9.6 vCPU-minutes."]}}